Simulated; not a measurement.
{"title": "The resistivity that dilute P adds to CuAl2", "method": "Plane-wave PAW DFT in our DFT code, at 570 eV with a Fermi–Dirac smearing of 0.1 eV. In a small cell of 96 sites, r²SCAN relaxed each defect from one or more shaken starts with no symmetry, and the lowest end was searched for lower electronic and magnetic states in each functional but LAK, which is run without spin, and only where r²SCAN finds no moment. A moment that gains under 0.01 eV is dropped. That form, and up to two within 0.2 eV of it, were then relaxed with their symmetry held in a large cell of 192 sites at the crystal's own lattice, which chose between them. The resistivity is that of a lone defect in the infinite metal, to all orders in the large cell's self-consistent potential (on 3×3×3 k-points), and is averaged over its equivalent sites and orientations. One at.% is one defect for each 100 of the crystal's atoms. PBEsol, RPBE and LAK take the same structure, scaled to their own volume of the crystal. It's the cold, dilute limit, with no phonons, clusters or Kondo effect, and with no spin–orbit coupling unless that is named.", "our tests": "In our r²SCAN tests on about ten symmetric defects in six good metals, a denser mesh or a smearing of 0.04 eV changed the resistivity by at most 2%, and a cell of half the size by at most 4% (or 5% for one very weak scatterer). On 28 impurities' places, about twice as many fresh starts of the same kinds found nothing lower by more than about 0.01 eV, but other kinds of start often did. The functionals' spread is no bound on the error. Every guest between the sites also had a separate search, which began with it in a host atom's place. That found a lower form for about one in twelve, all in compounds, and their records give that form or tell of it. About half of all the guests between the sites also had a wider search in VASP, which led to a form lower than ours for about 4% of them, so some of the rest probably have one too. Where H, B, C, N, O, F, P, S, Cl or Ar stands for a host atom, it was also searched from farther off that site. That found a lower form or pair at about one site in five, as their records say. Other guests had that search only in a few roomy hosts. About 600 of the searched sites also had a wider search in VASP, which led to a still lower form or pair at about 4% of them, so some of the rest probably have one too.", "lab check": "This method passed its lab check on elemental metals. The main method differed from the measured residual resistivities of 67 solutes and vacancies, in 12 elemental metals, by 30% on average, where our limit for passing is 35%. The 6 vacancies were off by a factor of 1.6 on average (5 too high), and the 12 solutes in cobalt by a factor of 1.6 on average (11 too low). The worst was a magnetic solute, too low by a factor of 4.9 in r²SCAN, but within a quarter in three other functionals. The main method differed from 6 less certain values, among them Ru's only two, by a factor of 2.3 on average. We found no measurement for Rh, Ir or a compound.", "host": {"formula": "CuAl2", "structure": "θ phase", "space group": "I4/mcm (140)", "a, b and c in r²SCAN, Å": [6.001, 6.001, 4.8]}, "defects": [{"defect": "P between the sites", "the added resistivity in the dilute limit, in µΩ·cm per at.%, as a mean over directions": {"r²SCAN": 10.3, "PBEsol": 9.23, "RPBE": 9.03, "LAK": 10.6}, "the methods' range, as % of their mean": 16, "that resistivity along each axis, in r²SCAN": {"a": 10.1, "c": 10.8}, "that resistivity from the small cell, in r²SCAN": {"relaxed": 10.1}, "the relaxed defect, in r²SCAN": {"nearest atoms' distances from it, Å (and those of their sites in the perfect crystal)": ["4 Al at 2.30 (1.81)"], "largest move of a host atom, Å": 0.52, "swelling of the crystal at a fixed number of sites, Å³, from the stress": 24.5}, "search": {"starts": 4, "of which ended in this form": 4}}, {"defect": "P on the Cu site", "the added resistivity in the dilute limit, in µΩ·cm per at.%, as a mean over directions": {"r²SCAN": 5.97, "PBEsol": 5.31, "RPBE": 5.03, "LAK": 6.21}, "the methods' range, as % of their mean": 21, "that resistivity along each axis, in r²SCAN": {"a": 6.39, "c": 5.11}, "that resistivity from the small cell, in r²SCAN": {"relaxed": 6.01, "with the host's atoms left on their sites": 6.99}, "the relaxed defect, in r²SCAN": {"nearest atoms' distances from it, Å (and those of their sites in the perfect crystal)": ["2 Cu at 2.37 (2.40)", "8 Al at 2.65 (2.56)"], "largest move of a host atom, Å": 0.09, "swelling of the crystal at a fixed number of sites, Å³, from the stress": 4.3}, "search": {"starts": 2, "of which ended in this form": 2}}, {"defect": "P on the Al site", "the added resistivity in the dilute limit, in µΩ·cm per at.%, as a mean over directions": {"r²SCAN": 5.33, "PBEsol": 4.67, "RPBE": 4.54, "LAK": 5.53}, "the methods' range, as % of their mean": 20, "that resistivity along each axis, in r²SCAN": {"a": 5.64, "c": 4.7}, "that resistivity from the small cell, in r²SCAN": {"relaxed": 5.31, "with the host's atoms left on their sites": 4.88}, "the relaxed defect, in r²SCAN": {"nearest atoms' distances from it, Å (and those of their sites in the perfect crystal)": ["1 Al at 2.50 (2.72)", "4 Cu at 2.50 (2.55)", "2 Al at 2.83 (2.84)"], "largest move of a host atom, Å": 0.22, "swelling of the crystal at a fixed number of sites, Å³, from the stress": -1.2}, "search": {"starts": 2, "of which ended in this form": 1, "next lowest ends, in r²SCAN": [{"eV higher, in the large cell": 0.02, "nearest atoms": {"Cu": 2, "Al": 4}, "shortest distance, Å": 2.38}]}, "doubts": ["Some of these results are doubtful; see the notes after them."], "notes_on_the_results": {"doubts": ["Another form lies within 0.04 eV, and may be the real one."]}}], "where it sits": {"about": "Each place's energy over the lowest one's, in eV, with any host atom that it replaces returned to the crystal. Vibrations are left out, and this doesn't say how much dissolves. The energies depend on the host's chemical potentials, and are given at the two outer bounds, where one of its own point defects costs nothing. A compound that forms a second phase first can stop an eV or more short of either. A functional is left out if those defects lack it, or if in it they would form by themselves. A place that is lowest at both bounds is lowest at any composition, and otherwise these don't settle it.", "at the bound that is rich in Cu": {"between the sites": {"r²SCAN": 0.82, "PBEsol": 1.05, "RPBE": 0.65}, "on the Cu site": {"r²SCAN": 1.0, "PBEsol": 0.96, "RPBE": 0.82}, "on the Al site": {"r²SCAN": 0.0, "PBEsol": 0.0, "RPBE": 0.0}}, "at the bound that is rich in Al": {"between the sites": {"r²SCAN": 0.71, "PBEsol": 0.98, "RPBE": 0.59}, "on the Cu site": {"r²SCAN": 0.0, "PBEsol": 0.0, "RPBE": 0.0}, "on the Al site": {"r²SCAN": 0.34, "PBEsol": 0.38, "RPBE": 0.32}}, "halfway between those": {"between the sites": {"r²SCAN": 0.6, "PBEsol": 0.82, "RPBE": 0.46}, "on the Cu site": {"r²SCAN": 0.33, "PBEsol": 0.29, "RPBE": 0.25}, "on the Al site": {"r²SCAN": 0.0, "PBEsol": 0.0, "RPBE": 0.0}}}, "series": ["The resistivity of P between the sites in conductors for wiring", "The resistivity of foreign atoms between the sites of CuAl2", "The resistivity of P in place of an atom in conductors for wiring", "The resistivity of foreign atoms on the Cu site of CuAl2", "The resistivity of foreign atoms on the Al site of CuAl2"], "structures, in r²SCAN": {"crystal": {"primitive vectors, Å": [[0.0, 0.0, -4.8004], [3.0007, -3.0007, -2.4002], [-3.0007, -3.0007, 2.4002]], "atoms, Å": ["Cu 0 0 -1.2001", "Cu 0 0 -3.6003", "Al 0.9557 -2.045 -2.4002", "Al -0.9557 -3.9564 -2.4002", "Al -0.9557 -2.045 0", "Al 0.9557 -3.9564 -4.8004"], "supercell, in primitive vectors": [[4, -2, 2], [2, -2, -2], [0, 2, -2]]}, "P between the sites": {"place in the crystal, Å": [0.0, -3.001, 1.2], "nearest atoms, from there": ["P 0 0 0", "Al -1.298 1.298 -1.387", "Al 1.298 1.298 1.387", "Al -1.298 -1.298 1.387", "Al 1.298 -1.298 -1.387", "Cu 0 -3.036 0", "Cu -3.036 0 0", "Cu 0 3.036 0", "Cu 3.036 0 0", "Al -2.114 -2.114 -1.279", "Al -2.114 2.114 1.279", "Al 2.114 2.114 -1.279", "Al 2.114 -2.114 1.279", "Al 0.954 0.954 -3.634", "Al -0.954 -0.954 -3.634", "Al 0.954 -0.954 3.634", "Al -0.954 0.954 3.634", "Cu 0.019 3.035 -2.435", "Cu 0.019 -3.035 2.435", "Cu -0.019 -3.035 -2.435", "Cu -3.035 -0.019 -2.435", "Cu -0.019 3.035 2.435", "Cu 3.035 -0.019 2.435", "Cu 3.035 0.019 -2.435", "Cu -3.035 0.019 2.435"]}, "P on the Cu site": {"place in the crystal, Å": [0.0, 0.0, -1.2], "nearest atoms, from there": ["P 0 0 0", "Cu 0 0 -2.367", "Cu 0 0 2.367", "Al 0.987 -2.12 -1.249", "Al -0.987 -2.12 1.249", "Al 0.987 2.12 1.249", "Al 2.12 -0.987 1.249", "Al 2.12 0.987 -1.249", "Al -0.987 2.12 -1.249", "Al -2.12 0.987 1.249", "Al -2.12 -0.987 -1.249", "Al -0.968 -3.947 -1.202", "Al -3.947 0.968 -1.202", "Al 3.947 0.968 1.202", "Al 3.947 -0.968 -1.202", "Al 0.968 -3.947 1.202", "Al 0.968 3.947 -1.202", "Al -0.968 3.947 1.202", "Al -3.947 -0.968 1.202"]}, "P on the Al site": {"place in the crystal, Å": [0.956, -2.045, -2.4], "nearest atoms, from there": ["P 0.015 0.015 0", "Al -1.754 -1.754 0", "Cu -0.948 1.987 1.189", "Cu -0.948 1.987 -1.189", "Cu 1.987 -0.948 -1.189", "Cu 1.987 -0.948 1.189", "Al 1.086 1.086 2.388", "Al 1.086 1.086 -2.388", "Al -1.938 -0.008 2.474", "Al -0.008 -1.938 -2.474", "Al -1.938 -0.008 -2.474", "Al -0.008 -1.938 2.474", "Al 3.04 1.115 0", "Al 1.115 3.04 0", "Al 1.126 -3.059 0", "Al -3.059 1.126 0", "Cu -0.952 -3.912 1.196", "Cu -0.952 -3.912 -1.196", "Cu -3.912 -0.952 1.196", "Cu -3.912 -0.952 -1.196", "Cu -0.951 2.035 -3.596", "Cu 2.035 -0.951 -3.596", "Cu -0.951 2.035 3.596", "Cu 2.035 -0.951 3.596", "Al 4.059 -1.899 0", "Al -1.899 4.059 0"]}}, "run_times": ["r²SCAN relaxation of the perfect crystal in our DFT code (6 atoms): 16 s on 8 vCPUs (AMD EPYC).", "r²SCAN relaxations from several starts, without symmetry, in our DFT code, 3 runs (96 to 97 atoms): 1,053 to 1,348 s each on 16 vCPUs (AMD EPYC, Intel Xeon).", "r²SCAN search for lower electronic states in our DFT code, 3 runs (96 to 97 atoms): 515 to 1,191 s each on 16 vCPUs (Intel Xeon, Intel Xeon 6975P-C).", "PBEsol stresses of the perfect crystal, for its volume, in our DFT code (6 atoms): 25 s on 8 vCPUs (AMD EPYC).", "PBEsol search for lower electronic states in our DFT code, 3 runs (96 to 97 atoms): 186 to 469 s each on 16 vCPUs (Intel Xeon, Intel Xeon 6975P-C).", "RPBE stresses of the perfect crystal, for its volume, in our DFT code (6 atoms): 25 s on 8 vCPUs (AMD EPYC).", "RPBE search for lower electronic states in our DFT code, 3 runs (96 to 97 atoms): 195 to 501 s each on 16 vCPUs (AMD EPYC, Intel Xeon, Intel Xeon 6975P-C).", "r²SCAN relaxation in our DFT code, 4 runs (192 to 193 atoms): 148 to 506 s each on 16 vCPUs (Intel Xeon, Intel Xeon 6975P-C, Intel Xeon Platinum 8375C).", "r²SCAN residual resistivity in our DFT code, 8 runs (96 to 193 atoms): 81 to 531 s each on 16 vCPUs (AMD EPYC, Intel Xeon, Intel Xeon 6975P-C, Intel Xeon Platinum 8488C).", "PBEsol residual resistivity in our DFT code, 3 runs (192 to 193 atoms): 234 to 321 s each on 16 vCPUs (Intel Xeon, Intel Xeon 6975P-C).", "RPBE residual resistivity in our DFT code, 3 runs (192 to 193 atoms): 175 to 434 s each on 16 vCPUs (AMD EPYC, Intel Xeon, Intel Xeon Platinum 8488C).", "LAK stresses of the perfect crystal, for its volume, in our DFT code (6 atoms): 29 s on 8 vCPUs (AMD EPYC).", "LAK residual resistivity in our DFT code, 3 runs (192 to 193 atoms): 318 to 654 s each on 16 vCPUs (Intel Xeon, Intel Xeon 6975P-C, Intel Xeon Platinum 8375C).", "r²SCAN single point on the perfect supercell in our DFT code, 2 runs (96 to 192 atoms): 13 to 20 s each on 16 vCPUs (AMD EPYC).", "PBEsol single point on the perfect supercell in our DFT code (192 atoms): 22 s on 16 vCPUs (AMD EPYC).", "RPBE single point on the perfect supercell in our DFT code (192 atoms): 16 s on 16 vCPUs (AMD EPYC).", "r²SCAN stresses of the perfect crystal, for its volume, in our DFT code (6 atoms): 40 s on 8 vCPUs (AMD EPYC)."]}